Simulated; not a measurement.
{"formula": "C9H7NaO7", "space_group": "P-1", "property": "orbital make-up of the electronic states", "method": {"name": "r²SCAN+rVV10, with Löwdin's projections of the states", "program": "our DFT code", "known_error": "In our tests on 61 crystals, our DFT code and VASP agreed within 0.05 eV on a centre and 1 point on a share nine times in ten, but another choice of orbitals often changes a share by 10 to 60% of itself, and typically moves a centre by 0.1 eV, or by 0.3 for an early metal's d and 0.7 for a metal's p."}, "notes": ["Our DFT code projects the states on free atoms' orbitals, made orthogonal by Löwdin's method, and our own script averages over energy, so counts and shares are approximate.", "A shell's centre is the mean energy of the middle 80% of its filled states, over all its element's atoms, and its marks are the means around their 10% and 90% points. Its count includes its share of the bonds, so a formally empty shell has one too.", "Energies are from the valence-band top, and states are counted down to −12 eV. A shell may have gaps between its marks, so its centre is a mean and needn't be a level. Weight in a distant band can pull a mark far out, and the centre too.", "The shares of the highest filled and the lowest empty state are means over any states that are degenerate with them. Those within 0.3 eV can differ, since a flatter band nearby can outweigh that state.", "The rest of the states lies in shells that aren't named, such as most elements' outer s, or in no orbital, as between the atoms. Most metals' empty p shells aren't projected on, so their neighbours' counts and shares take in part of that weight.", "The remaining notes are on the crystal's structure and ground state.", "The gap in r²SCAN+rVV10 is typically 20 to 30% too narrow, by our tests."], "caution": "Some of these results are doubtful; see the notes after them.", "structure": {"cell": {"a": 6.873, "b": 6.876, "c": 10.524, "alpha": 87.86, "beta": 83.17, "gamma": 68.17}, "sites": [["Na", "2i", 0.2163, 0.3234, 0.4123], ["H", "2i", -0.0317, 0.8238, 0.0876], ["H", "2i", 0.0684, 0.3396, 0.1588], ["H", "2i", 0.1146, 0.7573, 0.6942], ["H", "2i", 0.2013, 0.513, 0.6757], ["H", "2i", 0.2403, 0.9853, 0.5739], ["H", "2i", 0.2375, 0.7695, 0.8999], ["H", "2i", 0.3004, 0.2667, 0.8519], ["C", "2i", 0.0244, 0.8289, 0.3367], ["C", "2i", 0.1273, 0.8071, 0.1012], ["C", "2i", 0.1827, 0.8123, 0.2236], ["C", "2i", 0.2773, 0.776, 0.9958], ["C", "2i", 0.3599, 0.2854, 0.1031], ["C", "2i", 0.3899, 0.7861, 0.2409], ["C", "2i", 0.4441, 0.8089, 0.3722], ["C", "2i", 0.4605, 0.2466, 0.865], ["C", "2i", 0.4835, 0.7499, 0.0122], ["O", "2i", 0.0533, 0.693, 0.4185], ["O", "2i", 0.0769, 0.6348, 0.7111], ["O", "2i", 0.1497, 0.0034, 0.6629], ["O", "2i", 0.1688, 0.3104, 0.0771], ["O", "2i", 0.309, 0.9618, 0.4368], ["O", "2i", 0.3872, 0.3154, 0.5921], ["O", "2i", 0.4057, 0.292, 0.2113]], "relaxed_in": "r²SCAN+rVV10", "starting_structure": "a measured one from the Crystallography Open Database"}, "values": {"filled_shells": {"H 1s": {"electrons_per_atom": 0.5, "centre_eV": -6.37, "lower_mark_eV": -10.1, "upper_mark_eV": -3.0}, "C 2p": {"electrons_per_atom": 2.5, "centre_eV": -4.87, "lower_mark_eV": -9.7, "upper_mark_eV": -0.8}, "O 2p": {"electrons_per_atom": 4.8, "centre_eV": -3.49, "lower_mark_eV": -7.8, "upper_mark_eV": -0.7}}, "shares_within_0.3_eV_of_the_valence_band_top_percent": {"C 2p": 51, "O 2p": 48, "the rest": 1}, "shares_within_0.3_eV_of_the_conduction_band_bottom_percent": {"C 2p": 76, "O 2p": 20, "the rest": 4}, "shares_of_the_highest_filled_state_percent": {"C 2p": 59, "O 2p": 40, "the rest": 1}, "shares_of_the_lowest_empty_state_percent": {"C 2p": 76, "O 2p": 20, "the rest": 4}}, "ground_state": {"method": "r²SCAN+rVV10", "program": "our DFT code", "energy_above_hull_meV_per_atom": 132, "magnetic_order": "none"}, "notes_on_the_results": {"notes": ["What a shell has below the lowest energy that is counted, as in the 2s bands of N, O and F, is left out, so its count can be short. That limit may run through a band here, so the marks and centres of H 1s may depend on it.", "The remaining notes are on the crystal's structure and ground state.", "Its volume ends 5% smaller than in the measured structure from which it began."]}, "run_times": {"this_property": ["Our DFT code, r²SCAN+rVV10 single point with density of states (48 atoms, 48 k-points, 486-point k-mesh for the density of states): 89 s on 16 vCPUs (AMD EPYC)."]}}